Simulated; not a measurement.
{"formula": "HgCr2S4", "space_group": "Fd-3m", "property": "relaxed structure and formation energy", "method": {"name": "r²SCAN", "program": "dft", "known_error": "On compounds other than oxides and halides in our tests, it missed measured formation enthalpies by 0.06 eV per atom and volumes by 1.6% on average. Its competing phases and elements may have used any of our builds. Put on one zero, their energies agreed within 0.13 meV per atom in nine of ten, but about one magnetic run in fifty ended in another state."}, "notes": ["A learned potential took the relaxation's first steps, and DFT finished it. No distortion of lower symmetry was looked for, except any that an order of spins or orbitals brings, so the crystal may be unstable against one.", "The values with spin–orbit coupling rest on a further run, with no atom moved and the spins started along c. All the others leave it out.", "The hull is built from a list of measured and predicted phases of these elements, in the same method. Most of those were relaxed by a learned potential and then loosely by DFT, which in a few left the potential's cell as it was.", "In our tests the cohesive energies of 22 transition metals missed by 0.4 eV per atom on average, and a compound carries its elements' errors in proportion.", "r²SCAN can choose the wrong magnetic order, or give one to a crystal that really has none."], "caution": "Some of these results are doubtful; see the notes after them.", "values": {"formation_energy_eV_per_atom": -0.853, "energy_above_hull_meV_per_atom": 0, "cohesive_energy_eV_per_atom": 3.6, "band_gap_eV": 0.42, "gap_is_direct": false, "least_direct_gap_eV": 0.5, "density_g_per_cm3": 5.27, "volume_Å3_per_atom": 19.49, "magnetic_order": "ferromagnetic", "kind_of_order_is_decided_in_this_method": true, "net_moment_μB_per_formula_unit": 6.0, "formation_energy_with_spin_orbit_eV_per_atom": -0.86, "band_gap_with_spin_orbit_eV": 0.39, "dimensions_of_bonding": 3, "is_polar": false, "nearest_neighbours_Å": {"Cr–S": 2.42, "Hg–S": 2.51}, "neighbours": {"Hg": "4 S at 2.51 Å [HgS₄ tetrahedron]", "Cr": "6 S at 2.42 Å [CrS₆ octahedron, angles 82 to 98°]", "S": "3 Cr at 2.42 Å and 1 Hg at 2.51 Å"}, "shortest_distances_of_other_pairs_Å": {"Cr–Cr": 3.64}, "lowest_mixture_of_other_formulas": [{"formula": "Cr2S3", "space_group": "R-3", "share_of_atoms": 0.714, "formation_energy_eV_per_atom": -1.044, "structure_is_from": "the Materials Project"}, {"formula": "HgS", "space_group": "P3_221", "share_of_atoms": 0.286, "formation_energy_eV_per_atom": -0.24, "structure_is_from": "the Materials Project"}], "energy_above_that_mixture_meV_per_atom": -39}, "measured": ["The measured magnetic order is antiferromagnetic, in a spiral pattern, from susceptibility and heat capacity, on a single crystal, at low temperature (Tsurkan et al., arXiv:cond-mat/0603348, 2006).", "The measured ordered moment of its Cr atoms is 2.7 ± 0.1 μB, at 1.5 K, by neutron diffraction, on a powder (Chapon et al., arXiv:cond-mat/0608031, 2006).", "The measured Néel temperature is 22 K, from the heat capacity, on a single crystal (Tsurkan et al., arXiv:cond-mat/0603348, 2006).", "The measured Weiss temperature is 140 K, by magnetic susceptibility, on polycrystals and single crystals (Tsurkan et al., arXiv:cond-mat/0603348, 2006).", "The measured electronic permittivity is about 7, at room temperature, by far-infrared reflectivity, on a polycrystal (Rudolf et al., arXiv:0707.3776, 2007).", "A real order can be non-collinear, or repeat over a longer distance than any of the few arrangements that are calculated.", "An ordered moment that is measured by neutrons includes the orbital part, and in an antiferromagnet is lowered by zero-point fluctuations of the spins, while a calculated one is the spin within a sphere.", "Measured: density 5.32 g/cm³ (spinel).", "Measured: optical gap 1.4 eV (spinel, 298 K).", "Measured: optical gap 1.4 eV (optical absorption edge).", "Measured: saturation moment per atom 0.8571 μB (2 K, SQUID magnetometry).", "Measured: saturation moment per atom 0.764 μB (spinel)."], "structure": {"origin_choice": 2, "cell": {"a": 10.295}, "sites": [["Hg", "8a", 0.125, 0.125, 0.125], ["Cr", "16d", 0.5, 0.5, 0.5], ["S", "32e", 0.2658, 0.2658, 0.2658]], "relaxed_in": "r²SCAN", "before_relaxation": {"source": "a calculated one from the Materials Project", "space_group": "Fd-3m", "origin_choice": 2, "cell": {"a": 10.3}, "sites": [["Hg", "8a", 0.125, 0.125, 0.125], ["Cr", "16d", 0.5, 0.5, 0.5], ["S", "32e", 0.2659, 0.2659, 0.2659]]}}, "notes_on_the_results": {"notes": ["Through its 4 S, Hg shares corners with 12 Cr. Through its 6 S, Cr shares edges with 6 Cr, and corners with 6 Hg.", "The formation energy is relative to solid Hg, antiferromagnetic bcc Cr and orthorhombic S₈.", "Learned potentials relaxed some other structures of this formula and put them higher, and DFT didn't calculate them. The nearest are in space groups P2/m, Pnma and C2/m, and are estimated to lie about 100, 135 and 250 meV per atom higher.", "The relaxed crystal is itself among the listed phases, one from the Materials Project, and the Materials Project or the COD lists a sample in its space group.", "The gap depends on the magnetic order: on the k-points of the final runs in r²SCAN, an order with opposed spins at +12.2 meV per Cr has a gap about 0.8 eV wider than the given order's.", "The band gap runs from the top of the valence bands at a point near k = (0.22, 0.22, 0) in the majority spin to the bottom of the conduction bands at Γ in the other. At their nearest, the two edges' k-points lie 0.19 Å⁻¹ apart. The least direct gap within one spin lies at Γ. Here k is in the reciprocal axes of the conventional cell.", "Spin–orbit coupling changes the gap by at most a third, and on average narrows the direct gaps by under a third of the least one, so the bands are taken not to be inverted by it.", "Without a U, the gap in r²SCAN of a compound with moments on an open d shell can be several times too narrow."]}, "run_times": {"relaxation_and_ground_state": ["r²SCAN single point, 10 runs: from 4 s (14 atoms, 4×4×4 k-mesh, light settings) to 88 s (28 atoms, 108 k-points, spin-polarised) on 4 vCPUs, summing to 4.4 min.", "r²SCAN relaxation, 2 runs (spin-polarised): 15 s (14 atoms, 4×4×4 k-mesh, 5 steps) and 29 s (28 atoms, 25 k-points, 4 steps) on 4 vCPUs.", "r²SCAN single point with band energies, 3 runs (14 atoms, spin-polarised): from 16 s (4×4×4 k-mesh, bands at 11 k-points) to 27 s (6×6×6 k-mesh, bands at 11 k-points) on 4 vCPUs, summing to 66 s.", "r²SCAN+SOC single point with band energies, 2 runs (14 atoms, 4×4×4 k-mesh): 3.1 min (bands at 11 k-points) and 8.0 min (with a search for the band edges over many further k-points) on 4 vCPUs (Intel Xeon 6975P-C).", "Together these used 69 vCPU-minutes."]}}